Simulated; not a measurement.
{"formula": "WN", "space_group": "Cm", "property": "electron–phonon coupling and superconductivity", "method": {"name": "Harmonic phonons and their coupling to the electrons by linear response in r²SCAN, without spin–orbit coupling, and then the isotropic Eliashberg equations, with an assumed μ* of 0.13, the conventional value (arXiv:cond-mat/9604124), which we take at the phonons' root mean square energy", "program": "dft", "known_error": "In our tests on 39 superconductors it gave 0.3 to 5.5 times the measured transition temperature, and typically 1.3 times, on 20 its λ was typically 1.5 times the value inferred from experiment, and a few metals that hardly superconduct, or don't, got transitions of up to 12 K."}, "notes": ["The mesh of phonons stands for a supercell 11 Å wide. The electrons' smearing of 0.4 eV, with which the phonons were calculated, can hide a weak charge-density wave. For the sums over the Fermi surface, the phonons and their coupling were interpolated onto a much denser mesh.", "Spin–orbit coupling is left out, which may matter with W.", "A transition temperature of zero means that none was found down to 0.1 K."], "caution": "Some of these results are doubtful; see the notes after them.", "structure": {"cell": {"a": 7.153, "b": 2.914, "c": 4.268, "beta": 101.79}, "sites": [["W", "2a", 0, 0, 0], ["W", "2a", 0.3475, 0, 0.4525], ["N", "2a", 0.0587, 0, 0.5245], ["N", "2a", 0.7272, 0, 0.1075]], "relaxed_in": "r²SCAN", "starting_structure": "a calculated one from the Open Quantum Materials Database"}, "values": {"electron_phonon_coupling_lambda": 0.14, "lambda_by_the_element_that_moves": {"W": 0.09, "N": 0.05}, "three_lowest_branches_share_of_lambda_percent": 43, "most_strongly_coupled_share_of_the_zone_that_gives_half_of_lambda_percent": 12, "superconducting_temperature_K": 0.0, "superconducting_temperature_at_other_mu_star_K": {"0.10": 0, "0.16": 0}, "superconducting_temperature_anisotropic_K": 0.0, "sommerfeld_coefficient_with_phonon_enhancement_mJ_per_K2_per_mol_of_formula_units": 0.55, "states_of_both_spins_at_fermi_level_per_eV_per_atom": 0.1, "plasma_energy_eV": 2.3, "root_mean_square_fermi_speed_1e6_m_per_s": 0.47, "coupling_weighted_logarithmic_mean_phonon_energy_meV": 28, "coupling_weighted_root_mean_square_phonon_energy_meV": 47, "lambda_times_mean_square_phonon_energy_meV2": 320, "phonon_energy_below_which_half_of_lambda_lies_meV": 23, "highest_phonon_energy_meV": 89}, "ground_state": {"method": "r²SCAN", "program": "dft", "energy_above_hull_meV_per_atom": 31, "magnetic_order": "none"}, "notes_on_the_results": {"notes": ["With an eighth of the points on the mesh for the Fermi surface, λ comes out within 1%. The full mesh's density of states is within 3% of the converged one. The phonons' own mesh wasn't refined. At q = (0.5, 0.5, 0), q = (0.5, 0.5, −0.5), q = (1, 0, 0) and q = (1, 0, −0.5) in the reciprocal axes of the cell that is given, where a distortion would double the primitive cell, the phonons are merely interpolated, so an instability there could be missed.", "The remaining notes are on the crystal's structure and ground state.", "The crystal lies 31 meV per atom above another structure of this formula, one from OQMD in space group Pm-3m."]}, "run_times": {"this_property": ["r²SCAN single point (4 atoms, 240 k-points): 4 s on 4 vCPUs (Intel Xeon).", "r²SCAN relaxation, 2 runs (4 atoms): 5 s (972 k-points, 5 steps) and 23 s (4,992 k-points, 4 steps) on 16 vCPUs (Intel Xeon).", "r²SCAN DFPT electron–phonon coupling with its ground state, Boltzmann resistivity and Eliashberg equations (4 atoms, 810 k-points, 30-point q-mesh, 15,360-point fine k- and q-mesh): 23 min on 60 vCPUs (Intel Xeon).", "Together these used 23 vCPU-hours."]}}